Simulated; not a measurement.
{"property": "adsorption energy", "adsorbate": "AlMe2Cl", "adsorbate_name": "chlorodimethylaluminium", "adsorbate_formula": "C2H6AlCl", "surface": "bare Ru(10-10)", "series": ["Adsorption of the methylaluminium chlorides on bare Ru(10-10), changing the number of Cl", "Adsorption of compounds of Al on bare Ru(10-10), changing the ligands"], "definition": "The energy of the slab with one adsorbate, less those of the relaxed clean slab and the free adsorbate, so that a negative one means binding. It has no zero-point, thermal or spin–orbit term.", "method": "Plane-wave PAW DFT, with a dipole correction and Gaussian smearing of 0.2 eV, extrapolated to none. r²SCAN+rVV10 relaxed the slabs at a cutoff of 570 eV with a Γ-centred 3×3 mesh. rev-vdW-DF2 and vdW-DF2 each relaxed the lowest structure and its references again, with no search of its own (so a looser form may be lower in it) and with the slab scaled to its own lattice, at 510 eV (570 for vdW-DF2). The free adsorbate is in a box, at Γ with 0.01 eV of smearing, relaxed from a conformer that the learned potential OrbMol chose. The DFT code's cutoffs are the middle of a smooth edge, and its single points have its search for lower electronic states. The slab's runs have no spin, though r²SCAN+rVV10 would lower the clean one's free energy at this smearing by 0.22 eV by making it magnetic, which is probably an artefact.", "slab": "The slab was cut from the bulk crystal, with 8 atomic layers. The lowest 4 are held at the bulk's places. Its cell has 64 Ru, and one adsorbate on one side, which is 1.09 per nm².", "search": "The learned potential PET-MAD with D3 and another learned potential proposed poses from 240 starts and 48 further moves. DFT took a few steps in 12 trials, and went on to relax 5. The search was for the whole molecule, and didn't look for its reactions, whose products may lie much lower. Starts were put in contact, so a barrier may lie between the gas and a structure here.", "known_errors": "Against 16 measured energies of NH₃ and small organic molecules on Cu, Ag, Au and Pt, r²SCAN+rVV10 failed our check. It missed them by 0.22 eV on average (31% of their mean), always binding too strongly, and changes between like cases by 0.22 eV (42%). The other methods' errors in the energies were 11% in rev-vdW-DF2, 34% in vdW-DF2 and 55% in RPBE (4 cases). None of those adsorbates had Al or Cl. Against the RPA on its own structures, on Cu, Ru, Mo and TiN, r²SCAN+rVV10 bound molecules more strongly by 0.42 eV on average (44%, in 38 cases), and atoms and radicals by 0.45 eV (12%, in 17). rev-vdW-DF2 did so by 21% and 13%. In 70 random cases, two searches that were at least as thorough as this one differed by over 0.05 eV in five (by up to 1.2 eV, or about 50%), and in a sixth only one of them found a minimum with the molecule whole. So a lower structure is missed in a few per cent or more. In 25 cases, 1.3 to 2 times the area moved the energy by 0.02 eV on average (1%), and 0.19 at most. On ten metallic faces two more held layers moved CO's and O's energies by 0.06 eV on average (2%), and by 0.13 at most.", "notes": ["The energies count from a single molecule, but its vapour can be largely dimers or larger clusters, from which it would bind less strongly."], "adsorption_energy_eV": {"r²SCAN+rVV10": -3.09, "rev-vdW-DF2": -2.66, "vdW-DF2": null}, "why_null": {"vdW-DF2": "It didn't keep this form in that functional. It is split into CH3AlCl (bonded to the surface's Ru) and CH3 (bonded to the surface's Ru). Within the adsorbate 1 Al–C bond opened."}, "agreement": "The 2 functionals agree on the sign. They span 0.43 eV, or 14% of r²SCAN+rVV10's value.", "the_same_from_half_of_[AlMe2Cl]2_eV": {"r²SCAN+rVV10": -2.37, "rev-vdW-DF2": -2.02, "vdW-DF2": null}, "lower_product_from_another_start": {"about": "So in r²SCAN+rVV10 the whole adsorbate is at best metastable. The barrier to this wasn't calculated and may be high, and other products may lie lower.", "binding": "It is split into CH3Al (bonded to the surface's Ru), CH3 (bonded to the surface's Ru) and Cl (bonded to the surface's Ru). Within the adsorbate 1 Al–C and 1 Al–Cl bonds opened.", "energy_from_the_same_zero_eV": {"r²SCAN+rVV10": -3.81, "rev-vdW-DF2": -3.46, "vdW-DF2": -2.07}}, "log10_of_the_desorption_rate_per_s": {"about": "Only an estimate, which takes the binding energy for the barrier. Its prefactor of 1e16 per second is assumed, and could be off by two or three powers of ten. Each 0.1 eV of error in the energy is about another, and r²SCAN+rVV10 mostly binds too strongly, so the true rate is probably higher, and may lie outside the range. A reaction may come first.", "150 °C": {"r²SCAN+rVV10": -21, "range_over_the_functionals": [-21, -16]}, "300 °C": {"r²SCAN+rVV10": -11, "range_over_the_functionals": [-11, -7]}}, "in_r²SCAN+rVV10": {"geometry": {"about": "A bond here is a distance within 0.4 Å of the sum of two covalent radii, or 0.3 Å with H.", "binding": "Its Al is bonded to 3 Ru of the surface; 2 of its C are each bonded to 1 Ru of the surface; its Cl is bonded to 1 Ru of the surface.", "bonds_to_the_surface": {"adsorbate Al (which had bonds to 2 C and 1 Cl) to surface Ru": {"ang": [2.48, 2.51, 2.69], "bond_index_ICOBI": [0.43, 0.28, 0.19]}, "adsorbate C (which had bonds to 1 Al and 3 H) to surface Ru": {"ang": [2.22, 2.54], "bond_index_ICOBI": [0.43, 0.15]}, "adsorbate Cl (which had bonds to 1 Al) to surface Ru": {"ang": [2.55], "bond_index_ICOBI": [0.24]}}, "height_of_its_lowest_Al_over_the_outermost_Ru_ang": 1.62, "its_most_changed_bonds_free_and_adsorbed_ang": {"Al–C": [[1.937, 2.235], [1.937, 2.002]], "Al–Cl": [[2.112, 2.262]], "C–H": [[1.094, 1.126], [1.094, 1.112], [1.093, 1.099], [1.091, 1.095]]}, "angles_free_and_adsorbed_deg": {"at its bonded Al": [[116.4, 116.5, 127.1], [101.3, 103.2, 116.4]]}, "largest_move_in_the_slab_but_for_H_ang": {"Ru": 0.09}, "shortest_distance_to_its_periodic_images_ang": 5.5}, "parts_of_the_energy_eV": {"straining_the_slab": 0.21, "straining_the_adsorbate": 1.99, "between_its_periodic_images_without_the_slab": -0.01, "joining_the_two_in_those_shapes": -5.28}, "rVV10's_term_within_the_whole_eV": -0.62, "bader_charges_e": {"net_on_the_adsorbate's_atoms": 0.35, "at_its_closest_bonds_before_and_after": {"adsorbate Al (which had bonds to 2 C and 1 Cl)": [2.36, 2.31], "adsorbate Cl (which had bonds to 1 Al)": [-0.85, -0.75], "adsorbate C (which had bonds to 1 Al and 3 H)": [-0.77, -0.5], "surface Ru": [-0.03, -0.45]}}, "dipole_of_the_free_adsorbate_debye": 2.09, "work_function_clean_and_covered_eV": [4.83, 4.3], "d_band_centre_of_the_clean_site_from_the_fermi_level_eV": {"Ru": -1.82}, "other_relaxed_structures": [{"binding": "Its Al is bonded to 3 Ru of the surface; its Cl is bonded to 2 Ru of the surface; 2 of its C are each bonded to 1 Ru of the surface.", "closest_bonds": ["adsorbate Al (which had bonds to 2 C and 1 Cl) to surface Ru, 2.50 Å", "adsorbate Al (which had bonds to 2 C and 1 Cl) to surface Ru, 2.62 Å"], "energy_from_the_same_zero_eV": -3.06}], "structure": {"about": "In Å, from the slab's nearest atom, with z along the outward normal.", "cell_ang": [[10.788, 0.0, 0.0], [-5.394, 8.504, 0.0], [0.0, 0.0, 29.0]], "adsorbate": ["Al 1.57 1.54 1.56", "C 0.01 0.66 2.45", "H -0.66 -0.10 1.96", "H -0.69 1.43 2.80", "H 0.40 0.09 3.30", "C 3.23 0.17 2.15", "H 3.02 -0.85 2.48", "H 2.87 0.82 2.98", "H 4.32 0.36 2.19", "Cl 2.22 3.54 2.39"], "nearest_atoms_of_the_slab": ["Ru 0.00 0.00 0.00", "Ru 2.77 -0.01 -0.01", "Ru 1.36 2.14 -0.84", "Ru 2.72 4.23 -0.01", "Ru 5.43 0.00 -0.10", "Ru -2.69 -0.01 -0.09", "Ru 0.00 4.25 -0.08", "Ru -1.33 -2.14 -0.75", "Ru 4.08 2.13 -0.79", "Ru -1.34 2.13 -0.77", "Ru 4.08 -2.14 -0.76", "Ru 1.39 -2.10 -0.76"]}}, "as_the_other_functionals_relaxed_it": {"rev-vdW-DF2": {"lattice_longer_by_percent": 0.5, "bond_from_its_Al_to_Ru_ang": 2.49}}, "orbital_levels_from_the_vacuum_eV": {"about": "An empty level within 1.2 eV of the vacuum is left out.", "r²SCAN+rVV10": {"free_adsorbate": {"highest_filled": -6.88}}}, "runs_below": "They are those on the slab with its adsorbate, and any that ran out of memory. The references' had like inputs, and are left out with their warnings. The first steps were stopped after six on purpose, which the DFT code can call a failure.", "run_times": ["relaxations with a learned potential, and not DFT (74 atoms): 42 s on one shared H100.", "search for poses with the learned potential PET-MAD-S 1.6.0 and D3 (74 atoms): 1,253 s on 16 vCPUs (AMD EPYC).", "r²SCAN+rVV10 first steps from several poses in the DFT code, 4 runs (74 atoms): 771 to 2,499 s each on 8 vCPUs (AMD EPYC).", "r²SCAN+rVV10 relaxation, 4 runs (74 atoms): 369 to 1,241 s each on 8 vCPUs (AMD EPYC).", "run in the DFT code that needed more memory, 2 runs: 62 to 578 s each on 8 vCPUs (AMD EPYC).", "r²SCAN+rVV10 single point (74 atoms): 626 s on 16 vCPUs (AMD EPYC).", "r²SCAN+rVV10 single point, 2 runs (74 atoms): 970 to 992 s each on 8 vCPUs (AMD EPYC, Intel Xeon).", "rev-vdW-DF2 relaxation, 2 runs (74 atoms): 389 to 698 s each on 8 vCPUs (AMD EPYC).", "rev-vdW-DF2 single point, 2 runs (74 atoms): 131 to 177 s each on 8 vCPUs (AMD EPYC).", "vdW-DF2 relaxation, 2 runs (74 atoms): 423 to 649 s each on 8 vCPUs (AMD EPYC).", "vdW-DF2 single point, 2 runs (74 atoms): 133 to 166 s each on 8 vCPUs (AMD EPYC)."]}